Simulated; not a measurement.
{"formula": "VFeCoRu", "space_group": "Pmmm", "property": "Bader charges", "method": {"name": "r²SCAN, with Bader's analysis of the density", "program": "our DFT code", "known_error": "In our tests on over 100 crystals, our DFT code's and VASP's mean charges of an element differed by 0.01 e in the median, and by about 0.3 e at most, in perchlorates, where our DFT code's match a calculation with all the electrons."}, "notes": ["A Bader charge is not an oxidation state: in a salt it's usually smaller, and in an alloy it also counts how the atoms share the space.", "Our own script averages the atoms' charges, and gives any maximum of the density on a bond between two like atoms of a non-metal or metalloid to those atoms.", "Electrons between the atoms, as in an electride, count as an atom's unless the density has a maximum there.", "The remaining notes are on the crystal's structure and ground state.", "r²SCAN puts the magnetic metals Cr, Fe and Co too low in energy beside many of their compounds, so one that has been made can seem unstable, most of all where that element is among its competing phases.", "r²SCAN can give a metal moments that are too large, or that the real one lacks, and can choose the wrong order."], "caution": "The crystal's structure or ground state is in some doubt; see the notes after the results.", "structure": {"cell": {"a": 2.96, "b": 4.02, "c": 4.226}, "sites": [["V", "1a", 0, 0, 0], ["Fe", "1g", 0, 0.5, 0.5], ["Co", "1d", 0.5, 0, 0.5], ["Ru", "1f", 0.5, 0.5, 0]], "relaxed_in": "r²SCAN", "starting_structure": "a calculated one from the Alexandria database"}, "values": {"mean_charges_e": {"V": 1.06, "Fe": 0.34, "Co": -0.37, "Ru": -1.03}, "mean_basin_volumes_Å3": {"V": 9.5, "Fe": 10.9, "Co": 12.8, "Ru": 17.1}}, "ground_state": {"method": "r²SCAN", "program": "our DFT code", "energy_above_hull_meV_per_atom": 137, "magnetic_order": "ferromagnetic"}, "notes_on_the_results": {"notes": ["The remaining notes are on the crystal's structure and ground state.", "The crystal's relaxation moved far from the starting structure."]}, "run_times": {"this_property": ["Our DFT code, r²SCAN single point with Bader charges (4 atoms, 4,224 k-points, spin-polarised): 52 s on 16 vCPUs (Intel Xeon)."]}}